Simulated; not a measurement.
{"formula": "Ga2O3", "crystal": "β-Ga2O3", "space_group": "C2/m", "property": "how much a point defect lowers the lattice thermal conductivity", "of": {"defect": "Al between the atoms", "charge": 3, "unpaired_electrons": 0, "masses_amu": {"Al": 27.0}, "1e20_per_cm3_as_percent_of_the_atoms": 0.11}, "series": ["Defects between the atoms in β-Ga2O3, at a charge of +3, as scatterers of heat", "Al between the atoms in β-Ga2O3, at each charge, as a scatterer of heat", "Al between the atoms in different crystals, at a charge of +3, as a scatterer of heat"], "method": {"programs": "VASP 6.6.1 for the forces, phono3py 4.13 for three-phonon scattering and the Boltzmann equation, FourPhonon 1.3 for four-phonon scattering, and our own scripts for the sum over the three lowest branches, isotope scattering (by Tamura's formula), relaxations, force constants and T-matrix", "steps": ["The defect's spin and starting structure were taken from a separate search of ours in VASP, among several structures.", "It was relaxed in r²SCAN in supercells of 90 and 160 sites, and from r²SCAN's structure in HSE06 and in PBEsol in 90, each at that method's own lattice constants, in a uniform background charge. Its distances and stretching constants are given for the large supercell in r²SCAN, and for the small one in the other two.", "In each of those, force constants were calculated for the guest and its first neighbours, and for any far-moved or spin-bearing atoms and their neighbours, by moves of ±0.02 Å, with symmetry used for equivalent atoms. In r²SCAN's small supercell that was done for the nearest 23 atoms, out to about the second neighbours, and every method takes the outer ones' part from there. In r²SCAN's large supercell it was also done for 4 atoms at the ends of the bonds beyond those that the strain weakens most, and every method takes their part from there. HSE06 and PBEsol take the change from the small supercell to the large one from r²SCAN. Further out, to about 9 Å, the change in the force constants comes from the defect's strain and the pure crystal's third-order constants.", "Each phonon's rate of scattering is the T-matrix's, which holds to all orders for one defect in an endless crystal (after Mingo and others, 2010). It's averaged over the defect's orientations, multiplied by the concentration, and added to the phonon's other rates. A rate that is given for a frequency is a weighted mean over the phonons within about 12% of it, each scaled to it as the fourth power (or within about 20% and as the square, for the pure crystal's). So near a sharp resonance it can be far from the rate at that very frequency. Mass and bonds interfere, so their separate parts don't add up to the whole. A resonance here is a frequency at which one scattering channel's phase shift rises through an odd multiple of π/2, where that channel scatters as strongly as it can. It may be sharp or very broad, and is counted only if the shift goes on by at least 0.1π before it falls back. The shifts are found with the crystal's spectrum smoothed over about 0.2% of its highest frequency, so a resonance that needs a sharper feature of that spectrum, such as a flat band's edge, isn't counted. In 200 tests on coarser grids of frequencies and wavevectors, 96% gave the same result within 3%. In the others the lowest resonance moved by up to 60%, or was found on only one grid.", "The pure crystal was relaxed in each method, at 0 K and with no thermal expansion. HSE06's was relaxed in r²SCAN with the hybrid's change in the forces and stress added, as found in a supercell of 90 atoms.", "Its harmonic force constants come from moving each atom by ±0.02 Å, in r²SCAN in a supercell of 160 atoms. HSE06's and PBEsol's are those, plus the method's own difference from r²SCAN in 90 atoms. Each supercell has one k-point, away from Γ, and a cutoff of 420 eV. The dipoles' long-range part has VASP's Born charges in PBEsol, and the electronic permittivity in r²SCAN from our DFT code. It's multiplied by 1.05 in HSE06 and 0.91 in PBEsol, as fitted to their distant force constants.", "Its third- and fourth-order constants were fitted to the forces in small, randomly shaken supercells, in r²SCAN and in PBEsol. HSE06 has no fit of its own. It takes r²SCAN's, with the third order multiplied by 0.99, the ratio of the two methods' cubic forces in one shaken supercell.", "The conductivity is the lattice's alone, with three-phonon, four-phonon and natural isotope scattering, and is a mean over directions unless one is named. Relaxation times were summed over a mesh of 2,990 wavevectors, except in the three lowest branches, which our own script summed over 6,000 distinct ones that crowd towards Γ. There the three- and four-phonon rates are interpolated, with the three-phonon ones near Γ calculated on meshes two and four times as fine. For longer waves than were calculated, both are taken to fall as the square of the frequency. What the full solution of the Boltzmann equation adds to the relaxation times' result was taken from a mesh of 126 wavevectors, and the tunnelling between branches was added."], "known_error": "This method missed our pass mark against measurements at 300 K. For 11 impurities that give few free carriers, r²SCAN's added thermal resistivity is typically off by a factor of 1.6, either way, where the mark was 1.5. The worst three are off by 2.5 to 3, and the conductivity itself typically by 22%. Of 21 pairs of their samples that differ clearly, 15 are in the right order. A twelfth impurity gave no result. No oxide or interstitial is in that check. It's much worse for dopants that give free carriers. For five in Si, 3C-SiC and GaN, the measured added resistivity is typically four times r²SCAN's, and can be far more, probably because the carriers' own scattering is left out. So these values aren't those of a crystal with that many free carriers. The change in the force constants is cut off beyond the nearest atoms, in every method alike. Against r²SCAN's own forces for a frozen sound wave, on ten dopants, that put the bonds' part of the scattering off by about 10% in the middle of the acoustic band, and by a typical factor of 1.5 (2.7 at worst) at the lowest frequencies tested, either way. Against published calculations of 12 defects, r²SCAN's added resistivity is within 40% for nine. For three shallow dopants it's about two to four times smaller than theirs, which we haven't explained."}, "results": {"r²SCAN": {"mean_conductivity_at_300_K_without_free_carriers_W_per_m_K": {"pure": 19.0, "1e17 per cm³": 19.0, "1e18 per cm³": 18.9, "1e19 per cm³": 17.8, "1e20 per cm³": 12.9, "1e21 per cm³": 6.66}, "defects_per_cm3_that_lower_it_by": {"a tenth": 1.7e+19, "half": 3e+20}, "with_1e20_defects_per_cm3": {"fall_at_300_K_percent": 32, "added_thermal_resistivity_at_300_K_m_K_per_kW": 25, "conductivity_at_300_K_with_part_of_the_scattering_W_per_m_K": {"the change of the bonds alone, as if the guest had no mass": 12.9}, "other_conductivities_W_per_m_K": {"along a, at 300 K": {"pure": 14.1, "with_defects": 10.0}, "along b, at 300 K": {"pure": 24.5, "with_defects": 15.5}, "across a and b, at 300 K": {"pure": 18.6, "with_defects": 13.1}, "at 200 K": {"pure": 32.5, "with_defects": 18.6}, "at 400 K": {"pure": 13.6, "with_defects": 10.1}, "at 600 K": {"pure": 8.71, "with_defects": 7.12}, "with boundaries that limit free paths to 20 nm, at 300 K": {"pure": 6.17, "with_defects": 4.48}, "with boundaries that limit free paths to 100 nm, at 300 K": {"pure": 10.2, "with_defects": 6.54}, "with boundaries that limit free paths to 1000 nm, at 300 K": {"pure": 15.0, "with_defects": 9.41}}, "below_which_half_of_the_heat_is_carried_by_relaxation_times_at_300_K": {"frequency_THz": {"pure": 2.3}, "free_path_nm": {"pure": 79}}, "mean_scattering_rates_of_phonons_at_300_K_per_ns": {"1 THz": {"by_the_defects": 1.6, "by_their_bonds_alone": 1.5, "in_the_pure_crystal": 16}, "1.5 THz": {"by_the_defects": 14, "by_their_bonds_alone": 13, "in_the_pure_crystal": 36}, "2 THz": {"by_the_defects": 89, "by_their_bonds_alone": 81, "in_the_pure_crystal": 63}, "3 THz": {"by_the_defects": 220, "by_their_bonds_alone": 230, "in_the_pure_crystal": 130}, "4 THz": {"by_the_defects": 160, "by_their_bonds_alone": 160, "in_the_pure_crystal": 210}, "6 THz": {"by_the_defects": 180, "by_their_bonds_alone": 180, "in_the_pure_crystal": 320}}}, "lowest_resonance": {"frequency_THz": 2.8}, "the_guest's_neighbours": [{"to": "2 O", "distance_Å": 1.79, "stretching_constant_eV_per_Å2": 12.0}, {"to": "1 O", "distance_Å": 1.83, "stretching_constant_eV_per_Å2": 8.6}, {"to": "1 O", "distance_Å": 1.94, "stretching_constant_eV_per_Å2": 2.5}, {"to": "2 O", "distance_Å": 2.15, "stretching_constant_eV_per_Å2": -2.1}, {"to": "1 Ga", "distance_Å": 2.5, "stretching_constant_eV_per_Å2": 8.0}], "principal_stiffnesses_against_moving_that_atom_alone_eV_per_Å2": {"Al": [18.6, 22.0, 24.7]}}, "HSE06": {"mean_conductivity_at_300_K_without_free_carriers_W_per_m_K": {"pure": 16.4, "1e17 per cm³": 16.4, "1e18 per cm³": 16.3, "1e19 per cm³": 15.5, "1e20 per cm³": 11.4, "1e21 per cm³": 5.83}, "defects_per_cm3_that_lower_it_by": {"a tenth": 1.9e+19, "half": 3.3e+20}, "with_1e20_defects_per_cm3": {"fall_at_300_K_percent": 31, "added_thermal_resistivity_at_300_K_m_K_per_kW": 27, "conductivity_at_300_K_with_part_of_the_scattering_W_per_m_K": {"the change of the bonds alone, as if the guest had no mass": 11.4}, "other_conductivities_W_per_m_K": {"along a, at 300 K": {"pure": 12.1, "with_defects": 8.8}, "along b, at 300 K": {"pure": 20.9, "with_defects": 13.7}, "across a and b, at 300 K": {"pure": 16.3, "with_defects": 11.6}, "at 200 K": {"pure": 27.7, "with_defects": 16.2}, "at 400 K": {"pure": 11.8, "with_defects": 8.92}, "at 600 K": {"pure": 7.61, "with_defects": 6.35}, "with boundaries that limit free paths to 20 nm, at 300 K": {"pure": 5.65, "with_defects": 4.21}, "with boundaries that limit free paths to 100 nm, at 300 K": {"pure": 9.04, "with_defects": 6.01}, "with boundaries that limit free paths to 1000 nm, at 300 K": {"pure": 13.1, "with_defects": 8.44}}, "below_which_half_of_the_heat_is_carried_by_relaxation_times_at_300_K": {"frequency_THz": {"pure": 2.2}, "free_path_nm": {"pure": 74}}, "mean_scattering_rates_of_phonons_at_300_K_per_ns": {"1 THz": {"by_the_defects": 3.1, "by_their_bonds_alone": 3.0, "in_the_pure_crystal": 21}, "1.5 THz": {"by_the_defects": 28, "by_their_bonds_alone": 26, "in_the_pure_crystal": 47}, "2 THz": {"by_the_defects": 130, "by_their_bonds_alone": 120, "in_the_pure_crystal": 82}, "3 THz": {"by_the_defects": 240, "by_their_bonds_alone": 240, "in_the_pure_crystal": 160}, "4 THz": {"by_the_defects": 170, "by_their_bonds_alone": 180, "in_the_pure_crystal": 280}, "6 THz": {"by_the_defects": 180, "by_their_bonds_alone": 180, "in_the_pure_crystal": 380}}}, "lowest_resonance": {"frequency_THz": 2.7}, "the_guest's_neighbours": [{"to": "2 O", "distance_Å": 1.79, "stretching_constant_eV_per_Å2": 11.8}, {"to": "1 O", "distance_Å": 1.83, "stretching_constant_eV_per_Å2": 8.7}, {"to": "1 O", "distance_Å": 1.94, "stretching_constant_eV_per_Å2": 2.1}, {"to": "2 O", "distance_Å": 2.17, "stretching_constant_eV_per_Å2": -2.4}, {"to": "1 Ga", "distance_Å": 2.5, "stretching_constant_eV_per_Å2": 8.1}], "principal_stiffnesses_against_moving_that_atom_alone_eV_per_Å2": {"Al": [18.5, 22.6, 24.3]}}, "PBEsol": {"mean_conductivity_at_300_K_without_free_carriers_W_per_m_K": {"pure": 17.2, "1e17 per cm³": 17.2, "1e18 per cm³": 17.1, "1e19 per cm³": 16.1, "1e20 per cm³": 11.7, "1e21 per cm³": 6.07}, "defects_per_cm3_that_lower_it_by": {"a tenth": 1.8e+19, "half": 3.1e+20}, "with_1e20_defects_per_cm3": {"fall_at_300_K_percent": 32, "added_thermal_resistivity_at_300_K_m_K_per_kW": 27, "conductivity_at_300_K_with_part_of_the_scattering_W_per_m_K": {"the change of the bonds alone, as if the guest had no mass": 11.7}, "other_conductivities_W_per_m_K": {"along a, at 300 K": {"pure": 12.5, "with_defects": 8.93}, "along b, at 300 K": {"pure": 22.4, "with_defects": 14.4}, "across a and b, at 300 K": {"pure": 16.8, "with_defects": 11.8}, "at 200 K": {"pure": 29.1, "with_defects": 16.8}, "at 400 K": {"pure": 12.3, "with_defects": 9.19}, "at 600 K": {"pure": 7.93, "with_defects": 6.52}, "with boundaries that limit free paths to 20 nm, at 300 K": {"pure": 5.83, "with_defects": 4.27}, "with boundaries that limit free paths to 100 nm, at 300 K": {"pure": 9.48, "with_defects": 6.16}, "with boundaries that limit free paths to 1000 nm, at 300 K": {"pure": 13.8, "with_defects": 8.74}}, "below_which_half_of_the_heat_is_carried_by_relaxation_times_at_300_K": {"frequency_THz": {"pure": 2.2}, "free_path_nm": {"pure": 72}}, "mean_scattering_rates_of_phonons_at_300_K_per_ns": {"1 THz": {"by_the_defects": 1.7, "by_their_bonds_alone": 1.7, "in_the_pure_crystal": 18}, "1.5 THz": {"by_the_defects": 16, "by_their_bonds_alone": 15, "in_the_pure_crystal": 40}, "2 THz": {"by_the_defects": 110, "by_their_bonds_alone": 100, "in_the_pure_crystal": 70}, "3 THz": {"by_the_defects": 190, "by_their_bonds_alone": 190, "in_the_pure_crystal": 140}, "4 THz": {"by_the_defects": 160, "by_their_bonds_alone": 160, "in_the_pure_crystal": 230}, "6 THz": {"by_the_defects": 210, "by_their_bonds_alone": 210, "in_the_pure_crystal": 350}}}, "lowest_resonance": {"frequency_THz": 2.6}, "the_guest's_neighbours": [{"to": "2 O", "distance_Å": 1.8, "stretching_constant_eV_per_Å2": 10.9}, {"to": "1 O", "distance_Å": 1.84, "stretching_constant_eV_per_Å2": 8.5}, {"to": "1 O", "distance_Å": 1.95, "stretching_constant_eV_per_Å2": 2.4}, {"to": "2 O", "distance_Å": 2.15, "stretching_constant_eV_per_Å2": -1.6}, {"to": "1 Ga", "distance_Å": 2.51, "stretching_constant_eV_per_Å2": 7.6}], "principal_stiffnesses_against_moving_that_atom_alone_eV_per_Å2": {"Al": [17.8, 20.6, 23.3]}}}, "agreement": "At 300 K, 1e20 of these defects per cm³ lower the mean conductivity by 32% in r²SCAN, 31% in HSE06 and 32% in PBEsol. So the methods agree closely on the added resistivity, whose largest value is 1.08 times the smallest. The lowest resonance is at 2.8 THz in r²SCAN, 2.7 THz in HSE06 and 2.6 THz in PBEsol.", "structure": {"host": {"cell_in_Å": {"r²SCAN": {"a": 12.276, "b": 3.047, "c": 5.822, "β": 103.8}, "HSE06": {"a": 12.285, "b": 3.042, "c": 5.807, "β": 103.736}, "PBEsol": {"a": 12.273, "b": 3.049, "c": 5.811, "β": 103.733}}, "sites_in_r²SCAN": [["Ga", "4i", 0.0907, 0.0, 0.295], ["Ga", "4i", 0.3412, 0.0, 0.1853], ["O", "4i", 0.1647, 0.0, 0.6094], ["O", "4i", 0.1733, 0.0, 0.0629], ["O", "4i", 0.4963, 0.0, 0.7561]], "starting_structure": "a measured one from the Crystallography Open Database"}, "the_guest's_place_in_r²SCAN_as_fractions_of_the_cell": [0.004, 0.0, 0.063], "nearby_atoms_in_r²SCAN_in_Å_from_the_guest_with_x_along_a_and_y_in_the_plane_of_a_and_b": [["Al", 0.0, 0.0, 0.0], ["O", -0.31, -1.45, 1.0], ["O", -0.31, 1.45, 1.0], ["O", 1.83, 0.0, 0.0], ["O", -1.82, 0.0, -0.66], ["O", 0.23, -1.37, -1.64], ["O", 0.23, 1.37, -1.64], ["Ga", -0.92, 0.0, -2.32], ["Ga", -2.24, -1.58, 0.8], ["Ga", -2.24, 1.58, 0.8], ["Ga", 2.22, 0.0, 1.81], ["Ga", 2.24, -1.54, -1.44], ["Ga", 2.24, 1.54, -1.44], ["O", -2.6, 0.0, 1.87], ["Ga", 0.68, 2.98, 1.31], ["Ga", 0.68, -2.98, 1.31], ["O", 1.15, 0.0, 3.2]]}, "notes": {"on all the methods": ["These values are for this defect alone, spread at random, with no clusters or precipitates. The higher concentrations may be far more than the crystal can dissolve.", "A charged defect comes with free carriers or with other defects that balance its charge, and their own scattering is left out, as is any heat that carriers conduct. For a shallow dopant, the free carriers can scatter more than the dopant does.", "The charge's pull on the ions is included only within the supercell. In 16 tests in r²SCAN, carrying it on to 11 Å by Coulomb's law typically raised the added resistivity by about 10% (from −4 to +21%), so it's probably a little low here, unless other charges screen that pull. The rates at the lowest frequencies typically rose by half, and at most nearly threefold, while some others fell. In 56 more tests it moved the lowest resonance by over 10% in about a tenth, and at most by a factor of two.", "Spin–orbit coupling is left out.", "In r²SCAN, the added resistivity at 1e20 per cm³ changes by 3.8% without the finest mesh of wavevectors, by relaxation times, and by 2.8% if the second neighbours' own force constants come from the strain alone.", "One of the pure crystal's shear moduli can be found from its long waves in two ways, which elasticity requires to agree. As speeds of sound, they differ by 8% in r²SCAN, probably from errors in the supercell's most distant force constants. ", "The pure crystal's own force constants and scattering rates were calculated once beforehand, in 1,291 core-hours, which the runs below leave out.", "VASP prints its BRMIX warning once in a charged cell's first, rough run, since that starts from neutral atoms' density. That one is harmless."]}, "run_times": ["r²SCAN relaxation in VASP, 2 runs (91 atoms): 1,376 to 1,707 s each on 16 vCPUs (AMD EPYC, Intel Xeon).", "r²SCAN force constants in VASP, 9 runs (91 atoms): 1,445 to 2,903 s each on 16 vCPUs (AMD EPYC, Intel Xeon).", "the change in the force constants, and the supercell's stability, 5 runs: 1 to 2 s each on 4 vCPUs (AMD EPYC, Intel Xeon).", "r²SCAN relaxation in VASP, 2 runs (161 atoms): 1,729 to 1,965 s each on 32 vCPUs (AMD EPYC).", "r²SCAN force constants in VASP, 21 runs (161 atoms): 1,575 to 4,904 s each on 32 vCPUs (AMD EPYC, Intel Xeon).", "the T-matrix, and the Boltzmann equation in phono3py, 3 runs: 152 to 185 s each on 16 vCPUs (AMD EPYC, Intel Xeon).", "the scattering's phase shifts, for any resonances, 3 runs: 74 to 103 s each on 16 vCPUs (AMD EPYC, Intel Xeon).", "HSE06 relaxation in VASP, 2 runs (91 atoms): 1,509 to 1,906 s each on 32 vCPUs (AMD EPYC).", "HSE06 force constants in VASP, 13 runs (91 atoms): 2,341 to 3,740 s each on 32 vCPUs (AMD EPYC, Intel Xeon).", "PBEsol relaxation in VASP (91 atoms): 734 s on 16 vCPUs (AMD EPYC).", "PBEsol force constants in VASP, 2 runs (91 atoms): 3,138 to 3,764 s each on 16 vCPUs (AMD EPYC, Intel Xeon)."]}